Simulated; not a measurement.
{"formula": "Mn3Fe2W(PO4)6", "space_group": "P1", "property": "magnetic ground state among collinear orders", "method": {"name": "r²SCAN+U (U = 1.7 eV on Mn, 2.5 eV on Fe and 3 eV on W)", "program": "dft", "known_error": "On oxides and halides with a U in our tests, it told rightly whether a magnet has a net moment or is an antiferromagnet in 158 of 184, missed measured ordered moments by 0.3 μB on average, and gave an order to 10 of 11 that really have none. Its competing phases and elements may have used any of our builds. Put on one zero, their energies agreed within 0.13 meV per atom in nine of ten, but about one magnetic run in fifty ended in another state."}, "notes": ["The moments are spins alone, and a site's is that within a sphere whose radius is about 0.4 of its atom's shortest bond.", "A label such as Mn2 counts that element's sites, in the structure's order.", "The values with spin–orbit coupling rest on a further run, with no atom moved and the spins started along c. All the others leave it out.", "In our tests on oxides, the gap in r²SCAN with a U missed measured ones by 0.5 eV on average, and was about as often too wide as too narrow.", "With a U, an order of the d orbitals can distort a crystal far more than it really does."], "caution": "Some of these results are doubtful; see the notes after them.", "values": {"magnetic_order": "ferrimagnetic", "kind_of_order_is_decided_in_this_method": false, "net_moment_μB_per_formula_unit": 13.0, "magnetisation_T": 0.34, "site_moments_μB": {"Mn2": 3.32, "Mn1": 4.16, "Mn3": 4.1, "Fe2": -4.06, "Fe1": 3.46, "O18": -0.03, "O3": -0.05, "O22": -0.04, "O8": 0.05, "O2": 0.06, "O15": -0.05, "O19": -0.05, "O23": -0.05}, "with_spin_orbit": {"sizes_of_spin_moments_μB": {"Mn": {"from": 3.32, "to": 4.16}, "Fe": {"from": 3.46, "to": 4.06}}, "net_spin_moment_μB_per_formula_unit": 13.0}, "without_it_on_the_same_k_points": {"sizes_of_spin_moments_μB": {"Mn": {"from": 3.32, "to": 4.16}, "Fe": {"from": 3.46, "to": 4.06}}, "net_spin_moment_μB_per_formula_unit": 13.0}, "list_of_orders": [{"order": "the ground state's order (spins opposed in none of the Fe1–Mn2 pairs at 2.90 Å, all of the Fe2–Mn3 pairs at 3.03 Å, all of the Fe2–Mn1 pairs at 3.17 Å, none of the Mn1–Mn2 pairs at 4.23 Å, none of the Fe1–Mn1 pairs at 4.88 Å and none of the Fe1–Mn3 pairs at 4.89 Å)", "energy_meV_per_magnetic_atom": -17.2}, {"order": "Fe opposed to Mn (spins opposed in all of the Fe1–Mn2 pairs at 2.90 Å, all of the Fe2–Mn3 pairs at 3.03 Å, all of the Fe2–Mn1 pairs at 3.17 Å, none of the Mn1–Mn2 pairs at 4.23 Å, all of the Fe1–Mn1 pairs at 4.88 Å and all of the Fe1–Mn3 pairs at 4.89 Å)", "energy_meV_per_magnetic_atom": -16.5}, {"order": "spins opposed in none of the Fe1–Mn2 pairs at 2.90 Å, all of the Fe2–Mn3 pairs at 3.03 Å, all of the Fe2–Mn1 pairs at 3.17 Å, all of the Mn1–Mn2 pairs at 4.23 Å, all of the Fe1–Mn1 pairs at 4.88 Å and none of the Fe1–Mn3 pairs at 4.89 Å", "energy_meV_per_magnetic_atom": -13.4}, {"order": "parallel spins", "energy_meV_per_magnetic_atom": 0}]}, "structure": {"cell": {"a": 8.405, "b": 8.583, "c": 8.644, "alpha": 60.32, "beta": 89.89, "gamma": 61.1}, "sites": [["Mn", "1a", 0, 0, 0], ["Mn", "1a", 0.2106, 0.4035, 0.7912], ["Mn", "1a", 0.7026, 0.4088, 0.2891], ["Fe", "1a", 0.3589, 0.6745, 0.6523], ["Fe", "1a", 0.8511, 0.6956, 0.1475], ["W", "1a", 0.4995, 0.9893, 0.4997], ["P", "1a", 0.0971, 0.2245, 0.5878], ["P", "1a", 0.3007, 0.4945, 0.0942], ["P", "1a", 0.4008, 0.9005, 0.1909], ["P", "1a", 0.6126, 0.1881, 0.7055], ["P", "1a", 0.8068, 0.5045, 0.889], ["P", "1a", 0.9117, 0.904, 0.3893], ["O", "1a", 0.0509, 0.089, 0.7449], ["O", "1a", 0.1043, 0.7392, 0.5445], ["O", "1a", 0.1064, 0.6254, 0.109], ["O", "1a", 0.1784, 0.3274, 0.6313], ["O", "1a", 0.258, 0.0598, 0.5476], ["O", "1a", 0.2582, 0.8435, 0.192], ["O", "1a", 0.2806, 0.518, 0.9055], ["O", "1a", 0.3319, 0.1291, 0.045], ["O", "1a", 0.3864, 0.2489, 0.2648], ["O", "1a", 0.4425, 0.8612, 0.3948], ["O", "1a", 0.4445, 0.5406, 0.1186], ["O", "1a", 0.4514, 0.3582, 0.7285], ["O", "1a", 0.5309, 0.0924, 0.6354], ["O", "1a", 0.5975, 0.7001, 0.7303], ["O", "1a", 0.5996, 0.7468, 0.1927], ["O", "1a", 0.681, 0.2971, 0.5553], ["O", "1a", 0.743, 0.8948, 0.4765], ["O", "1a", 0.7605, 0.9904, 0.8962], ["O", "1a", 0.803, 0.5482, 0.0418], ["O", "1a", 0.8143, 0.3069, 0.9403], ["O", "1a", 0.8609, 0.1265, 0.3076], ["O", "1a", 0.9002, 0.8469, 0.2493], ["O", "1a", 0.9416, 0.4038, 0.3958], ["O", "1a", 0.9544, 0.5305, 0.799]], "relaxed_in": "r²SCAN+U (U = 1.7 eV on Mn, 2.5 eV on Fe and 3 eV on W)", "starting_structure": "a calculated one from the Materials Project"}, "ground_state": {"method": "r²SCAN+U", "program": "dft", "energy_above_hull_meV_per_atom": 86}, "notes_on_the_results": {"notes": ["By their coarse meshes of k-points, the list's energies can be several meV off.", "The crystal's relaxation began in space group R3 with 36 atoms in the primitive cell, and didn't keep that symmetry.", "The magnetic order is undecided, since the lowest states are too close to rank with confidence. One of them has a net moment of 5.0 μB per formula unit, and the values are for another. Spins are parallel out to 2.90 Å, and opposed in all of the Fe2–Mn3 pairs at 3.02 Å and in all of the Fe2–Mn1 pairs at 3.14 Å.", "This is the lowest state found from 43 collinear starts. The list's distances and energies, per Mn or Fe atom, are from rougher runs with fewer k-points, on the structure relaxed from parallel spins. With the two compared states relaxed and with the full k-points, this state lies 18.5 meV per Mn or Fe atom below parallel spins. The list leaves out further states, from −13.0 up.", "The electrons with a U may settle in several states, and this is the lowest that a search found in this cell. The orbitals with a U have less symmetry than the starting structure, and the atoms were free to follow. A run that starts from free atoms' orbitals, with high parallel spins, ends instead in a metal. That lies 4 meV per atom above the lowest state that a search of the orbitals finds, with both on a starting guess that a learned potential had relaxed and DFT hadn't."]}}